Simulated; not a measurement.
{"formula": "Pt5In3", "space_group": "Cmmm", "property": "electric field gradients and quadrupole couplings", "method": {"name": "r²SCAN", "program": "dft", "known_error": "These runs use's own PAW data, which differ from the ground state's."}, "notes": ["The gradients are for atoms at rest. Vzz is the tensor's principal value of largest size. A coupling is the size of eQVzz/h, for the isotope's tabulated quadrupole moment Q (Stone, IAEA, INDC(NDS)-0833, 2021). A site's number counts its element's sites in the structure's order.", "Spin–orbit coupling is left out, which can move the gradients at and beside Pt and In. In our tests it moved some heavy elements' by next to nothing, and Bi's in Bi₂Se₃ by over half."], "caution": "Some of these results are doubtful; see the notes after them.", "structure": {"cell": {"a": 7.848, "b": 8.245, "c": 4.175}, "sites": [["Pt", "2a", 0, 0, 0], ["Pt", "4e", 0.25, 0.25, 0], ["Pt", "4h", 0.2758, 0, 0.5], ["In", "2b", 0.5, 0, 0], ["In", "4j", 0, 0.2193, 0.5]], "relaxed_in": "r²SCAN", "starting_structure": "a calculated one from the Alexandria database"}, "values": {"sites": {"Pt1": {"Vzz_1e21_V_per_m2": 13.3, "asymmetry": 0.39, "Vzz_axis": "along c"}, "Pt2": {"Vzz_1e21_V_per_m2": -15.2, "asymmetry": 0.69, "Vzz_axis": "at 22° to its shortest bond (to Pt)"}, "Pt3": {"Vzz_1e21_V_per_m2": -8.6, "asymmetry": 0.98}, "In1": {"Vzz_1e21_V_per_m2": 11.9, "asymmetry": 0.37, "isotope": "115In", "quadrupole_coupling_size_MHz": 223, "highest_NQR_line_MHz": 36.7}, "In2": {"Vzz_1e21_V_per_m2": 2.59, "asymmetry": 0.15, "isotope": "115In", "quadrupole_coupling_size_MHz": 48.4, "highest_NQR_line_MHz": 8.05}}}, "ground_state": {"method": "r²SCAN", "program": "dft", "energy_above_hull_meV_per_atom": 52, "magnetic_order": "none"}, "notes_on_the_results": {"notes": ["By Löwdin's projections in the DFT code, Pt1's d orbitals hold 9.12 electrons, and dxy + dx²−y² − (dxz + dyz)/2 − dz² is −0.03, with z along the axis of Vzz; Pt2's d orbitals hold 9.09 electrons, and dxy + dx²−y² − (dxz + dyz)/2 − dz² is +0.02, with z along the axis of Vzz; Pt3's d orbitals hold 9.11 electrons, and dxy + dx²−y² − (dxz + dyz)/2 − dz² is +0.03, with z along the axis of Vzz. These counts move charge from anions to cations, so they compare only between sites with like neighbours, and to about 0.03 electron. A positive imbalance makes Vzz more positive, but uneven p orbitals, which aren't counted, often outweigh it.", "The gradient at Pt1, Pt2 and Pt3 is what is left of large parts that cancel.", "At In1 and In2, a coarser mesh of k-points may change the gradient by up to a quarter, or by 0.04 × 10²¹ V/m² where it is small.", "We haven't compared a gradient at Pt1, Pt2 and Pt3 with measurement, so the known error doesn't cover it.", "Where the asymmetry is near 1, Vzz's sign and axis say little.", "The remaining notes are on the crystal's structure and ground state.", "Learned potentials relaxed some other structures of this formula and put them higher, and DFT didn't calculate them, so one may still be lower."]}, "run_times": {"this_property": ["r²SCAN single point with electric field gradients (8 atoms, 2,880 k-points): 81 s on 4 vCPUs (Intel Xeon).", "r²SCAN single point with electric field gradients on a coarser k-mesh as a check (8 atoms, 1,440 k-points): 38 s on 4 vCPUs (Intel Xeon).", "r²SCAN single point (8 atoms, 700 k-points): 32 s on 4 vCPUs (AMD EPYC).", "Together these used 10 vCPU-minutes."]}}